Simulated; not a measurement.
{"property": "hyperfine couplings of a paramagnetic defect, as ESR and ENDOR would see them", "host": "crystalline InGaZnO₄, with Ga and Zn ordered in rows", "formula": "InGaZnO4", "defect": "Li on a site of Zn next to Zn on a site of Ga", "symbol": "Li_Zn–Zn_Ga", "charge": 1, "spin_S": "1/2", "method": "Every coupling is calculated by DFT, and not measured, in the plane-wave PAW program VASP 6.6.1 (a patched build), with the tensors as in Szász, Hornos, Marsman and Gali (Phys. Rev. B 88, 075202). Each is under its method's name: the screened hybrid HSE06; DD-PBE0, an unscreened hybrid with a share of 1/ε∞ = 0.247 of exact exchange (with ε∞ from r²SCAN in our DFT code); the meta-GGA r²SCAN; or the GGA PBEsol. With less exact exchange a trapped carrier tends to spread further. The cell has 168 sites, on r²SCAN's lattice from our DFT code, with the Γ point alone, a cutoff of 435 eV and the PAW files Ga_d_GW, In_d, Li_sv_GW, O and Zn_GW. The starting structure and the spin came from an earlier search over sites, shapes and spins, in r²SCAN and HSE06 in our DFT code. Further HSE06 relaxations in that program led to a lower state, which is the one used here. HSE06 relaxed it at that spin, aiming at forces under 0.05 eV/Å. Each method was then made self-consistent at that one structure and spin, from HSE06's orbitals. The contact term includes VASP's perturbative term for the core's polarisation at O, which VASP finds with a GGA's potential in every method. It leaves out the frozen core's polarisation at Ga, In and Zn. The calculation is scalar-relativistic, with no spin–orbit coupling, and so has no g shift and no orbital term. It has no vibrations either. Nuclear spins, moments and abundances are from EasySpin's table, after Stone (IAEA INDC(NDS)-0658 and 0650). For Zn the quadrupole moment is from Stone's later table (INDC(NDS)-0833).", "lab_check": "For nuclei other than transition-metal guests' own, the method passed its check against 73 measured couplings of 45 centres: HSE06's median error in a coupling's size was 7%, with 65 within 30%. DD-PBE0's was 7%, r²SCAN's 10% and PBEsol's 19%. HSE06's median error in 16 measured quadrupole couplings' sizes was 8%, and 58 of 71 centres had the point group of their source's model. Signs weren't checked, and many of the measured values were read from abstracts or from others' tables. Another 8 measured centres have no finished calculation.", "known_error": "In tests in HSE06 on a few centres, the largest coupling of the atom with the most spin changed by up to 7% in a cell twice as large (5 centres, in SiC, AlN, Si₃N₄ and HfO₂), by up to 3% with a higher cutoff and finer grids (9 centres), and by under 1% when relaxed further (10). In the first two of those tests, weaker couplings changed by up to 11% and 6%. All of those were at the Γ point. For five more centres in smaller cells of InGaZnO₄, In₂O₃ and ZnO, three of them at a mean-value point, the higher cutoff and finer grids changed none by over 4%. In narrower gaps the spin reaches further, and the errors are larger: for Se⁺ in Si, in PBEsol, 512 sites on a mesh changed the nearest Si's coupling by about 20%, and a weaker one by over a factor of two. Each PAW file was tested on a few small radicals or free ions, against all-electron X2C in PySCF in the same functional, with the coupling's operator by our own code. Each isotope below has VASP's error in a for the worst test with s-like spin, and for the worst with pure p or d spin, whose a comes from polarisation alone, where there was such a test. Those errors are percentages of the all-electron HSE06 value, and a positive one lies on the side away from zero. With p or d spin, much of r²SCAN's and PBEsol's difference from HSE06 in a is this error in the core's treatment, so b and the atoms' spins compare the functionals more fairly. The field gradients weren't tested in that way. Quadrupole couplings of B, Zn, Ga, Ge and In may be somewhat off. Searching 61 defects again, with three times the random moves, found a lower state at 7 of their 183 stable charges (4%).", "definitions": "Couplings are for H = S·A·I, with the state's whole spin S, and include the sign of the isotope's magnetic moment. The isotropic part a is the contact term. The axial part b is half of the dipolar principal value of largest size, so an axial tensor has a + 2b along its axis and a − b across it. At g = 2, 28.0 MHz splits a line by 1 mT. Vzz is the electric field gradient's principal value of largest size, and η is |Vxx − Vyy|/|Vzz|. In the methods other than HSE06, b and Vzz are from the principal values whose axes lie nearest to HSE06's. An atom's spin is the net spin, in electrons, of all the space that is nearer to it than to any other atom, so a vacancy's is shared among its neighbours. The parts by angular momentum are those within its PAW sphere, which misses much of a diffuse orbital and can take in some of a neighbour's. Places are in Å from the defect's middle. They and the axes are in the Cartesian frame of the primitive cell below. A small v is a vacancy.", "notes": ["The quadrupole coupling of Li may be somewhat too large. "], "structure_in_HSE06": {"in_words": "One Li lies on a 5-fold site of Zn, with 4 O at 1.91 to 2.38 Å. One Zn lies 0.70 Å from a 5-fold site of Ga, with 4 O at 1.86 to 2.04 Å. Those two atoms are 4.06 Å apart. Of the host's other atoms, these have drawn together: O–O from 2.61 to 1.33 Å. Of the host's other atoms, these have drawn apart: O–Zn from 1.98 to 2.59 Å, O–Zn from 1.98 to 2.61 Å and O–Zn from 1.98 to 2.66 Å.", "atoms_as_element_x_y_z_spin": ["Li 1.10 1.71 -0.11 0.00", "Zn -1.10 -1.71 0.11 0.00", "O -0.64 -1.44 1.90 0.00", "O 1.10 1.43 1.77 0.00", "O -0.64 2.35 -0.61 0.00", "O 2.83 2.49 -0.40 0.00", "O -2.34 -0.44 -0.65 0.01", "O -0.62 -3.44 -0.64 0.01", "O 0.43 -0.87 -0.94 0.56", "O 1.10 1.43 -2.48 0.00", "O -0.02 -1.12 -2.16 0.40", "Zn -4.00 -1.44 -0.16 0.00", "Zn -2.33 -4.37 -0.16 0.00"]}, "spin_on_all_atoms_by_element": {"HSE06": {"Ga": 0.0, "In": 0.0, "Li": 0.0, "O": 0.99, "Zn": 0.01}, "DD-PBE0": {"Ga": 0.0, "In": 0.0, "Li": 0.0, "O": 0.99, "Zn": 0.01}, "r²SCAN": {"Ga": 0.0, "In": 0.0, "Li": 0.0, "O": 0.98, "Zn": 0.02}, "PBEsol": {"Ga": 0.0, "In": 0.0, "Li": 0.0, "O": 0.96, "Zn": 0.04}}, "isotopes": {"⁶⁷Zn": {"I": "5/2", "γ/2π_MHz/T": 2.669, "Q_barn": 0.122, "natural_abundance_percent": 4.1, "tests_on_radicals": {"with s-like spin": {"all_electron_a_in_HSE06_MHz": 577, "VASP's_error_percent": {"HSE06": -2, "r²SCAN": -1, "PBEsol": 0}}, "VASP's_error_in_b_in_HSE06_percent": 3}}, "⁷Li": {"I": "3/2", "γ/2π_MHz/T": 16.548, "Q_barn": -0.04, "natural_abundance_percent": 92.41, "tests_on_radicals": {"with s-like spin": {"all_electron_a_in_HSE06_MHz": 385, "VASP's_error_percent": {"HSE06": -5, "r²SCAN": -7, "PBEsol": -4}}}}, "¹⁷O": {"I": "5/2", "γ/2π_MHz/T": -5.774, "Q_barn": -0.0256, "natural_abundance_percent": 0.038, "tests_on_radicals": {"with s-like spin": {"all_electron_a_in_HSE06_MHz": -275, "VASP's_error_percent": {"HSE06": 3, "r²SCAN": 15, "PBEsol": 6}}, "with pure p spin": {"all_electron_a_in_HSE06_MHz": -58.8, "VASP's_error_percent": {"HSE06": 5, "r²SCAN": 69, "PBEsol": 19}}, "VASP's_error_in_b_in_HSE06_percent": 2}}, "⁶⁹Ga": {"I": "3/2", "γ/2π_MHz/T": 10.248, "Q_barn": 0.171, "natural_abundance_percent": 60.108, "tests_on_radicals": {"with s-like spin": {"all_electron_a_in_HSE06_MHz": 1783, "VASP's_error_percent": {"HSE06": -1, "r²SCAN": -3, "PBEsol": 0}}, "with pure p spin": {"all_electron_a_in_HSE06_MHz": -310, "VASP's_error_percent": {"HSE06": 22, "r²SCAN": 31, "PBEsol": 5}}, "VASP's_error_in_b_in_HSE06_percent": -2}}, "¹¹⁵In": {"I": "9/2", "γ/2π_MHz/T": 9.386, "Q_barn": 0.77, "natural_abundance_percent": 95.71, "tests_on_radicals": {"with s-like spin": {"all_electron_a_in_HSE06_MHz": 3007, "VASP's_error_percent": {"HSE06": -3, "r²SCAN": 0, "PBEsol": 1}}, "with pure p spin": {"all_electron_a_in_HSE06_MHz": -489, "VASP's_error_percent": {"HSE06": -3, "r²SCAN": 2, "PBEsol": -2}}, "VASP's_error_in_b_in_HSE06_percent": 0}}}, "about_the_shells": "No symmetry was imposed on the runs. The approximate point group has those of the crystal's operations that keep the nearby atoms within 0.07 Å (0.2 Å in a flexible network, if its bonds match), and the main spins and their couplings within 15%, in HSE06 or on a mesh if one was run. Spins and tensors are averaged over it, since the supercell and its k-point often have less symmetry than the defect. Where they split like nuclei by more than that, the group found is too low. A shell is the nuclei of one element that lie about as far from the defect's middle and whose principal values match within about 5% of the largest, by symmetry or by chance. Its values are their mean, and its place, neighbours and axis are those of one of them. Only the defect's own atoms, those with the most spin and the most strongly coupled are given, and none that lies nearly as close to the defect's image in the next cell. The values are for one frozen structure, whose spin can be gathered on fewer atoms than ESR finds. A real centre that hops or tunnels between like distortions shows their average, and one on another of the host's sites may differ.", "approximate_point_group": "C1", "shells": [{"nucleus": "⁶⁷Zn", "count": 1, "role": "the defect's own", "place_Å": "-1.10 -1.71 0.11", "from_the_nearest_atom_with_the_most_spin_Å": 2.04, "neighbours": "4 O at 1.86 to 2.04 Å", "spin_on_each_atom": {"HSE06": 0.001, "DD-PBE0": 0.001, "r²SCAN": 0.003, "PBEsol": 0.004}, "spin_in_its_sphere_in_HSE06": {"s": -0.001, "p": -0.003, "d": 0.004}, "isotropic_a_MHz": {"HSE06": -4.61, "DD-PBE0": -4.54, "r²SCAN": -5.7, "PBEsol": -5.29}, "axial_b_MHz": {"HSE06": -0.44, "DD-PBE0": -0.44, "r²SCAN": -0.66, "PBEsol": -0.79}, "principal_values_in_HSE06_MHz": [-5.48, -4.22, -4.12], "axis_of_b_in_HSE06": "0.31 0.15 0.94", "quadrupole_coupling_eQVzz/h_MHz": {"HSE06": 30.4, "DD-PBE0": 30.5, "r²SCAN": 29.2, "PBEsol": 27.6}, "η_in_HSE06": 0.21}, {"nucleus": "⁷Li", "count": 1, "role": "the defect's own", "place_Å": "1.10 1.71 -0.11", "from_the_nearest_atom_with_the_most_spin_Å": 2.79, "neighbours": "3 O at 1.91 to 1.93 Å", "spin_on_each_atom": {"HSE06": 0.001, "DD-PBE0": 0.001, "r²SCAN": 0.001, "PBEsol": 0.001}, "isotropic_a_MHz": {"HSE06": -0.27, "DD-PBE0": -0.27, "PBEsol": -0.29}, "axial_b_MHz": {"HSE06": 1.07, "DD-PBE0": 1.07, "r²SCAN": 0.98, "PBEsol": 0.88}, "principal_values_in_HSE06_MHz": [1.87, -1.37, -1.31], "axis_of_b_in_HSE06": "0.29 0.88 0.36", "quadrupole_coupling_eQVzz/h_MHz": {"HSE06": -0.36, "DD-PBE0": -0.35, "r²SCAN": -0.36, "PBEsol": -0.34}, "η_in_HSE06": 0.21}, {"nucleus": "¹⁷O", "count": 1, "role": "the one with the most spin in HSE06", "place_Å": "0.43 -0.87 -0.94", "neighbours": "1 O at 1.33 Å and 1 Zn at 2.04 Å", "spin_on_each_atom": {"HSE06": 0.556, "DD-PBE0": 0.556, "r²SCAN": 0.51, "PBEsol": 0.453}, "spin_in_its_sphere_in_HSE06": {"s": 0.009, "p": 0.461}, "isotropic_a_MHz": {"HSE06": -46.8, "DD-PBE0": -45.9, "r²SCAN": -69.2, "PBEsol": -18.9}, "core's_part_of_a_in_HSE06_MHz": 80.7, "axial_b_MHz": {"HSE06": -97.4, "DD-PBE0": -97.5, "r²SCAN": -90.0, "PBEsol": -76.7}, "principal_values_in_HSE06_MHz": [-242, 52.0, 49.1], "axis_of_b_in_HSE06": "-0.46 0.89 0.00", "quadrupole_coupling_eQVzz/h_MHz": {"HSE06": 15.6, "DD-PBE0": 15.6, "r²SCAN": 14.9, "PBEsol": 13.3}, "η_in_HSE06": 0.83}, {"nucleus": "¹⁷O", "count": 1, "place_Å": "-0.02 -1.12 -2.16", "from_the_nearest_atom_with_the_most_spin_Å": 1.33, "neighbours": "1 O at 1.33 Å and 1 Ga at 1.94 Å", "spin_on_each_atom": {"HSE06": 0.397, "DD-PBE0": 0.397, "r²SCAN": 0.38, "PBEsol": 0.353}, "spin_in_its_sphere_in_HSE06": {"s": 0.007, "p": 0.328}, "isotropic_a_MHz": {"HSE06": -37.7, "DD-PBE0": -37.4, "r²SCAN": -54.1, "PBEsol": -16.8}, "core's_part_of_a_in_HSE06_MHz": 58.8, "axial_b_MHz": {"HSE06": -72.2, "DD-PBE0": -72.2, "r²SCAN": -68.7, "PBEsol": -61.3}, "principal_values_in_HSE06_MHz": [-182, 36.7, 32.3], "axis_of_b_in_HSE06": "-0.46 0.89 0.00", "quadrupole_coupling_eQVzz/h_MHz": {"HSE06": -13.9, "DD-PBE0": -13.8, "r²SCAN": -13.9, "PBEsol": -13.2}, "η_in_HSE06": 0.7}, {"nucleus": "⁶⁹Ga", "count": 1, "place_Å": "1.45 -0.24 -3.08", "from_the_nearest_atom_with_the_most_spin_Å": 2.45, "neighbours": "4 O at 1.79 to 1.94 Å", "spin_on_each_atom": {"HSE06": -0.002, "DD-PBE0": -0.002, "r²SCAN": -0.002, "PBEsol": -0.001}, "spin_in_its_sphere_in_HSE06": {"s": -0.001, "p": -0.003, "d": 0.001}, "isotropic_a_MHz": {"HSE06": -18.3, "DD-PBE0": -18.1, "r²SCAN": -23.2, "PBEsol": -19.7}, "axial_b_MHz": {"HSE06": -0.69, "DD-PBE0": -0.69, "r²SCAN": -0.86, "PBEsol": -0.69}, "principal_values_in_HSE06_MHz": [-19.7, -17.8, -17.4], "axis_of_b_in_HSE06": "0.77 0.61 0.19", "quadrupole_coupling_eQVzz/h_MHz": {"HSE06": 51.9, "DD-PBE0": 52.0, "r²SCAN": 48.6, "PBEsol": 46.3}, "η_in_HSE06": 0.2}, {"nucleus": "⁶⁷Zn", "count": 1, "place_Å": "-0.64 -3.57 -2.74", "from_the_nearest_atom_with_the_most_spin_Å": 3.42, "neighbours": "4 O at 1.94 to 2.11 Å", "spin_on_each_atom": {"HSE06": 0.003, "DD-PBE0": 0.003, "r²SCAN": 0.006, "PBEsol": 0.01}, "spin_in_its_sphere_in_HSE06": {"s": -0.001, "d": 0.004}, "isotropic_a_MHz": {"HSE06": -3.69, "DD-PBE0": -3.66, "r²SCAN": -5.32, "PBEsol": -4.6}, "axial_b_MHz": {"HSE06": 0.54, "DD-PBE0": 0.54, "r²SCAN": 0.6, "PBEsol": 0.42}, "principal_values_in_HSE06_MHz": [-4.69, -3.76, -2.61], "quadrupole_coupling_eQVzz/h_MHz": {"HSE06": 40.6, "DD-PBE0": 40.6, "r²SCAN": 39.8, "PBEsol": 39.0}, "η_in_HSE06": 0.1}, {"nucleus": "⁶⁷Zn", "count": 1, "place_Å": "-2.46 -0.40 -2.74", "from_the_nearest_atom_with_the_most_spin_Å": 3.44, "neighbours": "4 O at 1.93 to 2.10 Å", "spin_on_each_atom": {"HSE06": 0.003, "DD-PBE0": 0.003, "r²SCAN": 0.005, "PBEsol": 0.009}, "spin_in_its_sphere_in_HSE06": {"s": -0.001, "d": 0.003}, "isotropic_a_MHz": {"HSE06": -3.04, "DD-PBE0": -3.03, "r²SCAN": -4.38, "PBEsol": -3.87}, "axial_b_MHz": {"HSE06": 0.47, "DD-PBE0": 0.47, "r²SCAN": 0.53, "PBEsol": 0.33}, "principal_values_in_HSE06_MHz": [-3.88, -3.15, -2.1], "axis_of_b_in_HSE06": "0.97 -0.15 0.22", "quadrupole_coupling_eQVzz/h_MHz": {"HSE06": 40.7, "DD-PBE0": 40.9, "r²SCAN": 40.1, "PBEsol": 39.2}, "η_in_HSE06": 0.12}, {"nucleus": "¹¹⁵In", "count": 1, "place_Å": "-2.25 1.43 -5.71", "from_the_nearest_atom_with_the_most_spin_Å": 5.93, "neighbours": "6 O at 2.15 to 2.24 Å", "spin_on_each_atom": {"HSE06": 0.0, "DD-PBE0": 0.0, "r²SCAN": 0.0, "PBEsol": 0.0}, "isotropic_a_MHz": {"HSE06": -1.3, "DD-PBE0": -1.25, "r²SCAN": -3.62, "PBEsol": -4.97}, "axial_b_MHz": {"HSE06": 0.12, "DD-PBE0": 0.12, "r²SCAN": 0.12, "PBEsol": 0.14}, "principal_values_in_HSE06_MHz": [-1.44, -1.41, -1.07], "axis_of_b_in_HSE06": "0.48 -0.51 0.71", "quadrupole_coupling_eQVzz/h_MHz": {"HSE06": 178, "DD-PBE0": 178, "r²SCAN": 170, "PBEsol": 173}, "η_in_HSE06": 0.65}], "agreement_between_methods": {"about": "Each is against HSE06. The overlap is 1 − Σ|s − s′|/Σ(|s| + |s′|) over all atoms, and is 1 where their spins are the same. The counts and the mean are over the shells above that have a principal value of 5 MHz or more in HSE06, and the mean is of the changes' sizes, in the principal value whose axis lies nearest to that of HSE06's largest. DD-PBE0 has nearly HSE06's share of exact exchange in this host, so their agreement is little test.", "DD-PBE0": {"overlap_of_the_atoms'_spins": 1.0, "shells_with_the_same_sign_of_a": "4 of 4", "same_strongest_shell": true, "mean_change_in_the_largest_principal_value_percent": 1}, "r²SCAN": {"overlap_of_the_atoms'_spins": 0.93, "shells_with_the_same_sign_of_a": "4 of 4", "same_strongest_shell": true, "mean_change_in_the_largest_principal_value_percent": 16}, "PBEsol": {"overlap_of_the_atoms'_spins": 0.85, "shells_with_the_same_sign_of_a": "4 of 4", "same_strongest_shell": true, "mean_change_in_the_largest_principal_value_percent": 21}}, "host_crystal": {"space_group": "P2/m", "primitive_cell_Å": ["6.6346 0.0248 0.0275", "-1.6479 2.8543 0.0000", "1.6985 0.9806 8.6074"], "supercell_matrix": [[-2, -3, 1], [0, 3, -1], [-1, -3, -1]], "nearest_image_Å": 13.2}, "run_times": ["a rough start in PBEsol or PBEsol+U, an HSE06 relaxation, and the couplings in HSE06 and then in the three other methods, in VASP (168 atoms): 8,076 s on 32 vCPUs (Intel Xeon)."]}